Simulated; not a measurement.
{"formula": "BaCu4S3", "space_group": "Cmcm", "property": "point defect", "of": {"defect": "La on Ba's site"}, "method": {"name": "r²SCAN supercell at one k-point, searched from several starting structures in PBEsol, corrected for its size, and set against HSE06's band edges", "program": "VASP 6.6.1, with our DFT code for the band edges and the permittivity, and pydefect 0.10.1 for the correction", "known_error": "Twenty donors' levels were 0.15 eV from measured ones on average, but the seven deeper than 0.1 eV were 0.4 off and the worst 1.4; formation energies were 0.5 eV off for Schottky and Frenkel pairs, nearly all in halides, and a like calculation of neutral oxygen vacancies was 0.8 eV off."}, "notes": ["Only the nearest neighbours are listed, so longer bonds may be left out.", "The remaining notes are on the crystal's structure and ground state.", "r²SCAN puts Cu's and Ag's filled d levels too high, so such a compound's gap is typically 0.6 to 1.1 eV too narrow, and can close."], "caution": "Some of these results are doubtful; see the notes after them.", "structure": {"cell": {"a": 3.93, "b": 14.476, "c": 10.099}, "sites": [["Ba", "4c", 0, 0.2544, 0.25], ["Cu", "8f", 0, 0.092, 0.5218], ["Cu", "8f", 0, 0.5026, 0.1267], ["S", "4c", 0, 0.9422, 0.25], ["S", "8f", 0, 0.3504, 0.5513]], "relaxed_in": "r²SCAN", "starting_structure": "a measured one from the Crystallography Open Database"}, "values": {"stable_charges": null, "transition_levels": null, "formation_energy_with_fermi_level_at_valence_band_top_eV": null, "formation_energy_with_fermi_level_in_mid_gap_eV": null}, "ground_state": {"method": "r²SCAN", "program": "our DFT code", "energy_above_hull_meV_per_atom": 9, "magnetic_order": "none"}, "notes_on_the_results": {"notes": ["Charges from +1 to −1 were calculated, in a supercell of 80 atoms whose images lie 10.1 Å apart. There, at one mean-value k-point, away from Γ, VASP relaxed twelve defect structures with PBEsol, and then, with r²SCAN, the best at each charge that the defect held. A relaxation stops, often at its first step in the second functional, once it is predicted to gain under 4 meV more in the first or 8 meV in the second, and that gain is counted. One that runs out of steps may have up to 50 meV left. The size correction (after Kumagai and Oba) uses a static permittivity of 14 to 29 by axis, from our DFT code's perturbation theory with r²SCAN. That functional gives this crystal a direct gap of only 0.46 eV, so the permittivity is a rough one, from a coarse k-mesh that avoids the points of high symmetry.", "The band edges are HSE06's, by our DFT code, 0.9 eV apart. Aligned by the mean electrostatic potential, HSE06's valence-band top lies 0.63 eV below r²SCAN's, and its conduction-band bottom 0.08 eV above r²SCAN's, whose gap is 0.18 eV with the supercell's settings. Unless it is said below, a deep level stays put while those edges move, so its depth changes by that edge's shift.", "The defect's levels aren't settled, since the perfect crystal itself gains by the distortion that the defect sets off.", "What follows is what came out all the same, and none of it is settled. Started from the distortion around one of the defect's states, the perfect supercell falls by 0.10 eV in PBEsol, and each state's energy may hold a gain of that kind. As the Fermi level rises through the gap, the defect's charge goes from +1 to 0. (+1/0) is shallow: no deeper state of its electron was found, and a hydrogen-like model with a calculated band mass of 0.3 free-electron masses binds it by roughly 0.01 eV.", "At a charge of +1, it has 8 S at 3.01 to 3.28 Å and 8 Cu at 3.54 to 3.79 Å, where Ba had 8 S at 3.19 to 3.35 Å and 8 Cu at 3.61 to 3.80 Å.", "At a charge of −1 it can rearrange, but the best such structure that was found misses being stable by 0.35 eV where it comes nearest: it has 8 S at 2.94 to 3.41 Å and 8 Cu at 3.55 to 3.83 Å, where Ba had 8 S at 3.19 to 3.35 Å and 8 Cu at 3.61 to 3.80 Å.", "Formation energy, not settled: 0.69 eV with the Fermi level in mid-gap (0.25 eV at the valence-band top and 1.12 eV at the conduction-band bottom), under the conditions of growth that favour the defect most, with chemical potentials, counted from the elements at 0 K, of −5.59 eV for La and −4.38 eV for Ba, in equilibrium with elemental Cu, solid BaCu₃S₃ from Alexandria, solid Cu₃S₂ (structure by analogy) and solid BaLaCuS₃ from the Materials Project. These energies put the crystal 9 meV per atom above its competing phases of other formulas, which is within the functional's error, so it is taken as level with them, which narrows the chemical potentials' range or fixes them.", "At a charge of −1 at least one starting structure didn't settle, or rearranged the whole cell, and is left out. Where La has a partly filled d or f shell, its levels are less sure, since r²SCAN misplaces such a shell."]}, "run_times": {"this_property": ["Our DFT code, r²SCAN single point (16 atoms, 48 k-points): 18 s on 4 vCPUs (AMD EPYC).", "Our DFT code, HSE06 single point with band energies (16 atoms, 81 k-points, bands at 1 k-point): 3.9 min on 16 vCPUs (AMD EPYC).", "Our DFT code, HSE06 single point (16 atoms, 81 k-points): 3.2 min on 16 vCPUs (AMD EPYC).", "Our DFT code, r²SCAN single point with band energies (16 atoms, 81 k-points, bands at 4 k-points): 20 s on 4 vCPUs (AMD EPYC).", "Our DFT code, r²SCAN DFPT permittivity and Born charges with their ground state (16 atoms, 48 k-points): 6.2 min on 16 vCPUs (AMD EPYC).", "Our DFT code, r²SCAN DFPT Γ-point phonons with their ground state (16 atoms, 48 k-points): 50 min on 16 vCPUs (AMD EPYC).", "pydefect, finite-size charge corrections, 10 runs: 3 to 4 s each on 4 vCPUs (AMD EPYC), summing to 33 s.", "Its runs, timed or not, include those on the perfect crystal, and any on an element, but not those behind its hull of competing phases."]}}